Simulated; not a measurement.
{"formula": "La21Mn8C12Bi7", "space_group": "Fm-3m", "property": "vacancy", "of": {"defect": "C vacancy", "charge": 0}, "method": {"name": "r²SCAN supercell, relaxed in a fixed cell", "program": "dft", "known_error": "In 25 pure metals the vacancy's energy was 0.3 eV from the measured one on average and up to 1.1 eV off; no alloy or metallic compound was checked, and of magnetic compounds only two oxides, whose O vacancies were 0.3 and 0.9 eV too high."}, "notes": ["It is in an antiferromagnetic supercell of 48 atoms that repeats every 11.8 Å.", "In the compound the chemical potential of C is at most its element's, and wherever it is lower, the vacancy costs less by as much.", "The values leave out spin–orbit coupling.", "The remaining notes are on the crystal's structure and ground state.", "r²SCAN can give a metal moments that are too large, or that the real one lacks, and can choose the wrong order."], "caution": "The crystal's structure or ground state is in some doubt; see the notes after the results.", "values": {"formation_energy_with_its_atom_put_in_its_element_eV": 1.3, "the_same_with_no_atom_moved_eV": 1.56, "element_as": "graphite (space group P6_3/mmc)", "change_of_net_moment_muB": 0.5}, "structure": {"cell": {"a": 16.755}, "sites": [["La", "4a", 0, 0, 0], ["La", "32f", 0.1383, 0.1383, 0.1383], ["La", "48i", 0.5, 0.1713, 0.1713], ["Mn", "32f", 0.306, 0.306, 0.306], ["C", "48g", 0.1046, 0.25, 0.25], ["Bi", "4b", 0.5, 0.5, 0.5], ["Bi", "24e", 0.2066, 0, 0]], "relaxed_in": "r²SCAN", "starting_structure": "a measured one from the Crystallography Open Database"}, "ground_state": {"method": "r²SCAN", "program": "dft", "energy_above_hull_meV_per_atom": 0, "magnetic_order": "antiferromagnetic"}, "notes_on_the_results": {"notes": ["A magnetic order or a slight distortion makes its C atoms unlike, and this is the cheapest that was calculated.", "Relaxing moves the nearest atoms: 2 Mn by 0.02 Å inwards.", "A learned potential (PET-OMat) gave DFT its first guesses, and found no other low minimum by pushing the atoms around this vacancy. Also relaxed: another C, 0.04 eV higher (its largest move is La's 0.17 Å).", "The remaining notes are on the crystal's structure and ground state.", "In its magnetic order, a distortion shifts atoms by up to 0.09 Å, which is averaged out in the structure that is given."]}, "run_times": {"this_property": ["The learned potential PET-OMat, relaxations of a supercell with a vacancy (47 atoms, 2 defect positions): 26 s on 16 vCPUs (Intel Xeon).", "r²SCAN relaxation in a fixed cell, 3 runs (16 k-points, spin-polarised): from 2.5 min (48 atoms, 5 steps) to 3.0 min (47 atoms, 7 steps) on 16 vCPUs (AMD EPYC), summing to 8.4 min.", "r²SCAN single point, 6 runs (spin-polarised): from 44 s (48 atoms, 16 k-points) to 9.4 min (47 atoms, 5×5×5 k-mesh) on 16 vCPUs (AMD EPYC), summing to 26 min.", "Together these used 9.2 vCPU-hours.", "Its runs, timed or not, include those on the perfect crystal, but not any shared ones behind its element's energy."]}}